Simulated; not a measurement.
{"formula": "MnIn2HfO6", "space_group": "R3", "property": "magnetic ordering temperature, exchange couplings and magnons", "method": {"name": "r²SCAN+U (U = 1.7 eV on Mn) fit to collinear orders' energies, with a classical Monte Carlo", "program": "The DFT code and UppASD 6.0.2", "known_error": "On oxides and fluorides with a U it was mostly too low, and came within a quarter of the measured ordering temperature for 7 of 9 in our first test but only 1 of 11 in a second, where it gave 0.1 to 2 times the measured one, and it was far too high for a ferromagnetic iodide."}, "notes": ["The couplings are from the energies of collinear orders, with the relaxed crystal held. 12 runs were made, in cells of up to 40 atoms. The k-meshes have 24 to 49 points.", "The magnons are from linear spin-wave theory without anisotropy.", "The Curie–Weiss temperature is much rougher than an ordering temperature, and can have the wrong sign where couplings compete.", "A coupling's neighbours are the number of such pairs that an atom of its first site has, on average.", "With the same couplings, quantum spins S would have mean-field and Curie–Weiss temperatures (S + 1)/S times as large as these classical ones.", "With a U the couplings and magnons may still be too strong. Classical spins order too low, which can hide that in the temperature.", "The values leave out spin–orbit coupling.", "The remaining notes are on the crystal's structure and ground state.", "In our tests on oxides of divalent Mn or Ni, the gap in r²SCAN with a U was mostly too narrow, by up to 1.8 eV.", "r²SCAN+U can choose the wrong magnetic order, or give one to a crystal that really has none."], "structure": {"cell": {"a": 5.455, "c": 14.554}, "sites": [["Mn", "3a", 0, 0, 0], ["In", "3a", 0, 0, 0.2176], ["In", "3a", 0, 0, 0.718], ["Hf", "3a", 0, 0, 0.5068], ["O", "9b", 0.0003, 0.71, 0.6082], ["O", "9b", 0.0183, 0.3653, 0.7789]], "relaxed_in": "r²SCAN+U (U = 1.7 eV on Mn)", "starting_structure": "a calculated one from the Alexandria database"}, "values": {"neel_temperature_K": 3.7, "mean_field_temperature_K": 4.4, "curie_weiss_temperature_K": -1.6, "model_keeps_the_order": true, "magnon_bandwidth_meV": 0.53, "fastest_magnon_speed_km_per_s": 0.23, "slowest_magnon_speed_km_per_s": 0.19, "mean_spins_with_what_they_induce_μB": {"Mn": 5.0}, "chief_couplings": [{"pair": "Mn–Mn", "distance_Å": 5.45, "neighbours": 6, "spins": "parallel", "J_meV": 0.06}, {"pair": "Mn–Mn", "distance_Å": 5.78, "neighbours": 6, "spins": "opposed", "J_meV": -0.1}, {"pair": "Mn–Mn", "distance_Å": 7.95, "neighbours": 6, "spins": "opposed", "J_meV": -0.03}]}, "ground_state": {"method": "r²SCAN+U", "program": "dft", "energy_above_hull_meV_per_atom": 57, "magnetic_order": "antiferromagnetic"}, "notes_on_the_results": {"notes": ["They are fitted to E = −Σ J e·e over pairs of unit vectors, so a positive J favours parallel spins. There are 3 couplings, out to 8.0 Å, which take in those of longer bonds. The fit misses the energies by 0.02 meV per spin, where those energies span 0.79 meV per spin.", "All of one atom's couplings add up to: Mn +1.15 meV. In such a sum each counts as positive where it favours this order. In the model, parallel spins lie 0.78 meV per spin above this order, with the structure held.", "In the model this order is stable against every small turn, so no spiral, canting or other order lies lower."]}, "run_times": {"this_property": ["r²SCAN+U single point, 2 runs (20 atoms, 49 k-points, spin-polarised): 19 to 20 s each on 4 vCPUs (AMD EPYC).", "r²SCAN+U single point, 10 runs (spin-polarised): from 12 s (20 atoms, 36 k-points) to 31 s (40 atoms, 24 k-points) on 16 vCPUs (AMD EPYC), summing to 3.6 min.", "UppASD, classical Heisenberg Monte Carlo temperature scan with the model's ground state and spin waves (2 spins and 18 couplings per cell, supercells of some thousands of spins): 18 s on 16 vCPUs (AMD EPYC).", "Together these used 66 vCPU-minutes."]}}